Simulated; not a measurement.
{"formula": "Sr2Pt4CuAl3", "space_group": "P-4m2", "property": "electric field gradients and quadrupole couplings", "method": {"name": "r²SCAN", "program": "dft", "known_error": "These runs use's own PAW data, which differ from the ground state's."}, "notes": ["The gradients are for atoms at rest. Vzz is the tensor's principal value of largest size. A coupling is the size of eQVzz/h, for the isotope's tabulated quadrupole moment Q (Stone, IAEA, INDC(NDS)-0833, 2021). A site's number counts its element's sites in the structure's order.", "Spin–orbit coupling is left out, which can move the gradients at and beside Pt. In our tests it moved some heavy elements' by next to nothing, and Bi's in Bi₂Se₃ by over half.", "At Sr, Cu, Al1 and Al2, a coarser mesh of k-points may change the gradient by up to a quarter, or by 0.04 × 10²¹ V/m² where it is small."], "caution": "Some of these results are doubtful; see the notes after them.", "values": {"sites": {"Sr": {"Vzz_1e21_V_per_m2": 1.54, "asymmetry": 0.83, "isotope": "87Sr", "quadrupole_coupling_size_MHz": 11.3, "highest_NQR_line_MHz": 1.78}, "Pt1": {"Vzz_1e21_V_per_m2": 17.7, "asymmetry": 0.0, "Vzz_axis": "along c"}, "Pt2": {"Vzz_1e21_V_per_m2": 20.0, "asymmetry": 0.0, "Vzz_axis": "along c"}, "Pt3": {"Vzz_1e21_V_per_m2": -12.2, "asymmetry": 0.29, "Vzz_axis": "along c (towards a neighbouring Al)"}, "Cu": {"Vzz_1e21_V_per_m2": 0.47, "asymmetry": 0.0, "isotope": "63Cu", "quadrupole_coupling_size_MHz": 2.49, "highest_NQR_line_MHz": 1.24}, "Al1": {"Vzz_1e21_V_per_m2": -0.04}, "Al2": {"Vzz_1e21_V_per_m2": -1.41, "asymmetry": 0.03, "isotope": "27Al", "quadrupole_coupling_size_MHz": 4.99, "highest_NQR_line_MHz": 1.5}}}, "structure": {"cell": {"a": 4.362, "c": 10.178}, "sites": [["Sr", "2g", 0, 0.5, 0.2529], ["Pt", "1a", 0, 0, 0], ["Pt", "1b", 0.5, 0.5, 0], ["Pt", "2g", 0, 0.5, 0.6326], ["Cu", "1c", 0.5, 0.5, 0.5], ["Al", "1d", 0, 0, 0.5], ["Al", "2g", 0, 0.5, 0.8783]], "relaxed_in": "r²SCAN", "starting_structure": "a calculated one from the Alexandria database"}, "ground_state": {"method": "r²SCAN", "program": "dft", "energy_above_hull_meV_per_atom": 34, "magnetic_order": "none"}, "notes_on_the_results": {"notes": ["By Löwdin's projections in the DFT code, Pt1's d orbitals hold 9.09 electrons, and dxy + dx²−y² − (dxz + dyz)/2 − dz² is −0.09, with z along the axis of Vzz; Pt2's d orbitals hold 9.10 electrons, and dxy + dx²−y² − (dxz + dyz)/2 − dz² is −0.09, with z along the axis of Vzz; Pt3's d orbitals hold 9.15 electrons, and dxy + dx²−y² − (dxz + dyz)/2 − dz² is +0.06, with z along the axis of Vzz. These counts move charge from anions to cations, so they compare only between sites with like neighbours, and to about 0.03 electron. A positive imbalance makes Vzz more positive, but uneven p orbitals, which aren't counted, often outweigh it.", "The gradient at Pt1, Pt2 and Pt3 is what is left of large parts that cancel.", "We haven't compared a gradient at Pt1, Pt2 and Pt3 with measurement, so the known error doesn't cover it.", "At Al1 the asymmetry comes out as 0.00, and 27Al's coupling and highest NQR line as 0.139 and 0.042 MHz. Only Vzz is given as a value, and it shows only that the gradient is near zero, since in a metal so small a one may be mostly the k-mesh's noise.", "Where the asymmetry is near 1, Vzz's sign and axis say little."]}, "run_times": {"this_property": ["r²SCAN single point with electric field gradients (10 atoms, 2,028 k-points): 94 s on 4 vCPUs (Intel Xeon).", "r²SCAN single point with electric field gradients on a coarser k-mesh as a check (10 atoms, 968 k-points): 2.1 min on 4 vCPUs (Intel Xeon).", "r²SCAN single point (10 atoms, 486 k-points): 32 s on 4 vCPUs (AMD EPYC).", "Together these used 17 vCPU-minutes."]}}